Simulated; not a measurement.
{"formula": "Y2NiRh3Ge4", "space_group": "P-4m2", "property": "electric field gradients and quadrupole couplings", "method": {"name": "r²SCAN", "program": "our DFT code", "known_error": "In our tests on 74 crystals, none a known magnet or with a U, 83 quadrupole couplings lay typically 10% from the measured ones, but small ones can be far off, and in four salts with nearly degenerate d orbitals Fe's Mössbauer splittings were mostly 1.6 to 3 times too large."}, "notes": ["The gradients are for atoms at rest. Vzz is the tensor's principal value of largest size. A coupling is the size of eQVzz/h, for the isotope's tabulated quadrupole moment Q (Stone, IAEA, INDC(NDS)-0833, 2021). A site's number counts its element's sites in the structure's order.", "The gradient at Ni is less sure than the known error says. In our repeats of gradients over 0.3 × 10²¹ V/m² that passed our other checks, our DFT code's and VASP's sizes differed by over a quarter at 17 of 48 sites of Ni and 12 of 44 of Ir, against 4% of all others.", "The gradients are those of the magnetic state, whose order, uneven filling of the orbitals or slight distortion can give a site a gradient or an asymmetry that the structure's symmetry forbids. Where it makes a site's atoms differ, the largest is given. An NQR line leaves out the hyperfine field of that order, which would split it.", "The remaining notes are on the crystal's structure and ground state.", "r²SCAN can give a metal moments that are too large, or that the real one lacks, and can choose the wrong order."], "caution": "Some of these results are doubtful; see the notes after them.", "values": {"sites": {"Y": {"Vzz_1e21_V_per_m2": -2.43, "asymmetry": 0.25}, "Ni": {"Vzz_1e21_V_per_m2": -3.22, "asymmetry": 0.0, "isotope": "61Ni", "quadrupole_coupling_size_MHz": 12.6, "highest_NQR_line_MHz": 6.31}, "Rh1": {"Vzz_1e21_V_per_m2": -3.26, "asymmetry": 0.0}, "Rh2": {"Vzz_1e21_V_per_m2": -0.98, "asymmetry": 0.0}, "Rh3": {"Vzz_1e21_V_per_m2": -1.07, "asymmetry": 0.0}, "Ge1": {"Vzz_1e21_V_per_m2": 3.61, "asymmetry": 0.03, "Vzz_axis": "along c (towards a neighbouring Ge)", "isotope": "73Ge", "quadrupole_coupling_size_MHz": 17.1, "highest_NQR_line_MHz": 2.85}, "Ge2": {"Vzz_1e21_V_per_m2": 6.05, "asymmetry": 0.59, "Vzz_axis": "along c (towards a neighbouring Ge)", "isotope": "73Ge", "quadrupole_coupling_size_MHz": 28.7, "highest_NQR_line_MHz": 4.64}}}, "structure": {"cell": {"a": 4.089, "c": 10.219}, "sites": [["Y", "2g", 0, 0.5, 0.2464], ["Ni", "1a", 0, 0, 0], ["Rh", "1b", 0.5, 0.5, 0], ["Rh", "1c", 0.5, 0.5, 0.5], ["Rh", "1d", 0, 0, 0.5], ["Ge", "2g", 0, 0.5, 0.63], ["Ge", "2g", 0, 0.5, 0.8752]], "relaxed_in": "r²SCAN", "starting_structure": "a calculated one, made by putting other elements into a structure from the Materials Project or the Crystallography Open Database and relaxing it with the learned potential PET-OMat"}, "ground_state": {"method": "r²SCAN", "program": "our DFT code", "energy_above_hull_meV_per_atom": 19, "magnetic_order": "ferromagnetic", "kind_of_order_is_decided_in_this_method": false}, "notes_on_the_results": {"notes": ["By Löwdin's projections, Ge1's p orbital along the axis of Vzz holds 0.91 electrons, and the two across it 1.03 each on average; Ge2's p orbital along the axis of Vzz holds 0.93 electrons, and the two across it 1.10 each on average. These counts move charge from anions to cations, so they compare only between sites with like neighbours, and to about 0.03 electron. In our tests an imbalance of under 0.2 electron followed the gradient poorly.", "At Y, Ni, Rh1, Rh2 and Rh3, a coarser mesh of k-points may change the gradient by up to a quarter, or by 0.04 × 10²¹ V/m² where it is small.", "The remaining notes are on the crystal's structure and ground state.", "The magnetic order is undecided, since the lowest states are too close to rank with confidence."]}, "run_times": {"this_property": ["Our DFT code, r²SCAN single point with electric field gradients, 2 runs (10 atoms, spin-polarised): 77 s (1,152 k-points) and 2.2 min (2,312 k-points) on 16 vCPUs (AMD EPYC).", "Our DFT code, r²SCAN single point (10 atoms, 576 k-points, spin-polarised): 56 s on 16 vCPUs (AMD EPYC).", "Together these used 71 vCPU-minutes."]}}